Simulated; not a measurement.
{"formula": "BaPtSeO6", "space_group": "P312", "property": "relaxed structure and formation energy", "method": {"name": "r²SCAN", "program": "dft", "known_error": "On oxides and halides in our tests, it missed measured formation enthalpies by 0.07 eV per atom and volumes by 1% on average. Its competing phases and elements may have used one too. Put on one zero, their energies agreed within 0.13 meV per atom in nine of ten, but about one magnetic run in fifty ended in another state."}, "notes": ["A learned potential took the relaxation's first steps, and DFT finished it. No distortion of lower symmetry was looked for, except any that an order of spins or orbitals brings, so the crystal may be unstable against one.", "The values with spin–orbit coupling rest on a further run, with no atom moved. All the others leave it out.", "The hull is built from a list of measured and predicted phases of these elements, in the same method. Most of those were relaxed by a learned potential and then loosely by DFT, which in a few left the potential's cell as it was.", "In our tests the cohesive energies of 22 transition metals missed by 0.4 eV per atom on average, and a compound carries its elements' errors in proportion.", "The formation energy is relative to bcc Ba, fcc Pt, trigonal Se and O₂ molecules.", "Our list of phases has no other structure of this formula, so none was compared.", "In our tests on compounds of Rh, Ir, Pd, Pt or Au with oxygen or a halogen, the gap in r²SCAN was typically 30 to 50% narrower than HSE06's, which may itself be too wide.", "With spin–orbit coupling a gap in r²SCAN is usually too narrow, so it needn't be nearer the real one than the gap without."], "values": {"formation_energy_eV_per_atom": -1.336, "energy_above_hull_meV_per_atom": 122, "cohesive_energy_eV_per_atom": 4.37, "band_gap_eV": 2.54, "gap_is_direct": false, "least_direct_gap_eV": 2.56, "density_g_per_cm3": 6.48, "volume_Å3_per_atom": 14.46, "magnetic_order": "none", "formation_energy_with_spin_orbit_eV_per_atom": -1.345, "band_gap_with_spin_orbit_eV": 2.33, "least_direct_gap_with_spin_orbit_eV": 2.33, "dimensions_of_bonding": 3, "is_polar": false, "nearest_neighbours_Å": {"Se–O": 1.82, "Pt–O": 2.01, "Ba–O": 2.66}, "neighbours": {"Ba": "6 O at 2.66 Å [BaO₆ octahedron, angles 76 to 107°]", "Pt": "6 O at 2.01 Å [PtO₆ octahedron, angles 75 to 96°]", "Se": "6 O at 1.82 Å [SeO₆ octahedron, angles 85 to 94°]", "O": "1 Se at 1.82 Å, 1 Pt at 2.01 Å (Se–O–Pt 100°) and 1 Ba at 2.66 Å"}, "lowest_mixture_of_other_formulas": [{"formula": "BaSeO4", "space_group": "Pnma", "share_of_atoms": 0.667, "formation_energy_eV_per_atom": -1.875, "structure_is_from": "the Materials Project"}, {"formula": "PtO2", "space_group": "Pnnm", "share_of_atoms": 0.333, "formation_energy_eV_per_atom": -0.625, "structure_is_from": "the Materials Project"}], "energy_above_that_mixture_meV_per_atom": 122}, "structure": {"cell": {"a": 5.087, "c": 5.807}, "sites": [["Ba", "1a", 0, 0, 0], ["Pt", "1d", "1/3", "2/3", 0.5], ["Se", "1f", "2/3", "1/3", 0.5], ["O", "6l", 0.3854, 0.027, 0.679]], "relaxed_in": "r²SCAN", "before_relaxation": {"source": "a calculated one from the Alexandria database", "space_group": "P312", "cell": {"a": 5.172, "c": 5.843}, "sites": [["Ba", "1a", 0, 0, 0], ["Pt", "1d", "1/3", "2/3", 0.5], ["Se", "1f", "2/3", "1/3", 0.5], ["O", "6l", 0.3865, 0.0251, 0.6815]]}}, "notes_on_the_results": {"notes": ["Through its 6 O, Ba shares corners with 6 Pt and 6 Se. Through its 6 O, Pt shares edges with 3 Se, and corners with 6 Ba. Through its 6 O, Se shares edges with 3 Pt, and corners with 6 Ba.", "No moments survive from a start with parallel spins.", "The band gap is indirect, from M to a point near k = (0.34, 0.33, 0.14). The least direct gap lies at a point near k = (0.34, 0.33, 0.1). Here k is in the reciprocal axes of the conventional cell."]}, "run_times": {"relaxation_and_ground_state": ["The learned potential PET-MAD, first guess at the structure, which DFT may not use (9 atoms): 13 s on 4 vCPUs (AMD EPYC).", "r²SCAN single point, 3 runs (9 atoms): from 8 s (4×4×4 k-mesh) to 19 s (448 k-points) on 4 vCPUs (AMD EPYC), summing to 39 s.", "r²SCAN relaxation (9 atoms, 81 k-points, 5 steps): 14 s on 4 vCPUs (AMD EPYC).", "r²SCAN single point with band energies, 3 runs (9 atoms, 81 k-points): from 11 s (bands at 19 k-points) to 16 s (bands at 67 k-points) on 4 vCPUs (AMD EPYC), summing to 40 s.", "r²SCAN+SOC single point with band energies (9 atoms, 4×4×4 k-mesh, bands at 12 k-points): 20 s on 4 vCPUs (AMD EPYC).", "r²SCAN+SOC single point with band energies (9 atoms, 4×4×4 k-mesh, with a search for the band edges over many further k-points): 8 s on 16 vCPUs (AMD EPYC).", "Together these used 11 vCPU-minutes."]}}